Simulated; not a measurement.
{"formula": "BaSrAl4O8", "space_group": "Imm2", "property": "orbital make-up of the electronic states", "method": {"name": "r²SCAN, with Löwdin's projections of the states", "program": "our DFT code", "known_error": "In our tests on 61 crystals, our DFT code and VASP agreed within 0.05 eV on a centre and 1 point on a share nine times in ten, but another choice of orbitals often changes a share by 10 to 60% of itself, and typically moves a centre by 0.1 eV, or by 0.3 for an early metal's d and 0.7 for a metal's p."}, "notes": ["Our DFT code projects the states on free atoms' orbitals, made orthogonal by Löwdin's method, and our own script averages over energy, so counts and shares are approximate.", "A shell's centre is the mean energy of the middle 80% of its filled states, over all its element's atoms, and its marks are the means around their 10% and 90% points. Its count includes its share of the bonds, so a formally empty shell has one too.", "What a shell has below the lowest energy that is counted, as in the 2s bands of N, O and F, is left out, so its count can be short.", "Energies are from the valence-band top, and states are counted down to −12 eV, or −17 for Ba 5p. A shell may have gaps between its marks, so its centre is a mean and needn't be a level. Weight in a distant band can pull a mark far out, and the centre too.", "The shares of the highest filled and the lowest empty state are means over any states that are degenerate with them. Those within 0.3 eV can differ, since a flatter band nearby can outweigh that state.", "The empty d shells of Ba and Sr are projected on for the shares, and not for the counts.", "The d shells of Ba and Sr are wide enough to take in part of the neighbours' states, so their weight in the filled states can be too high.", "These states are calculated without spin–orbit coupling, which would split Ba 5p.", "The remaining notes are on the crystal's structure and ground state.", "The gap in r²SCAN is typically 20 to 30% too narrow, by our tests."], "caution": "Some of these results are doubtful; see the notes after them.", "values": {"filled_shells": {"Ba 5p": {"electrons_per_atom": 5.9, "centre_eV": -10.41, "lower_mark_eV": -10.5, "upper_mark_eV": -10.0}, "Al 3p": {"electrons_per_atom": 0.7, "centre_eV": -2.83, "lower_mark_eV": -4.3, "upper_mark_eV": -1.3}, "O 2p": {"electrons_per_atom": 5.3, "centre_eV": -1.77, "lower_mark_eV": -4.1, "upper_mark_eV": -0.4}}, "shares_within_0.3_eV_of_the_valence_band_top_percent": {"O 2p": 95, "Sr 4d": 1, "Al 3p": 1, "Ba 5d": 1, "the rest": 2}, "shares_within_0.3_eV_of_the_conduction_band_bottom_percent": {"Ba 5d": 5, "O 2p": 4, "Al 3p": 2, "the rest": 89}, "shares_of_the_highest_filled_state_percent": {"O 2p": 96, "Sr 4d": 1, "Ba 5d": 1, "Al 3p": 1, "the rest": 1}, "shares_of_the_lowest_empty_state_percent": {"Ba 5d": 4, "O 2p": 2, "Al 3p": 1, "the rest": 93}}, "structure": {"cell": {"a": 8.35, "b": 9.113, "c": 5.086}, "sites": [["Ba", "2a", 0, 0, 0], ["Sr", "2b", 0, 0.5, 0.45], ["Al", "8e", 0.203, 0.3329, 0.9679], ["O", "4c", 0.2134, 0, 0.5761], ["O", "4d", 0, 0.3289, 0.052], ["O", "8e", 0.217, 0.3227, 0.623]], "relaxed_in": "r²SCAN", "starting_structure": "a calculated one, made by putting other elements into a structure from the Materials Project or the Crystallography Open Database and relaxing it with the learned potential PET-OMat"}, "ground_state": {"method": "r²SCAN", "program": "our DFT code", "energy_above_hull_meV_per_atom": 0, "magnetic_order": "none"}, "notes_on_the_results": {"notes": ["The highest energy at which Ba 5p holds most of the states is −10.26 eV, and the next band begins 5.15 eV above that.", "The rest of the states lies in shells that aren't named, such as most elements' outer s, or in no orbital, as between the atoms. At the conduction-band bottom it is so large that the named shells are a poor description. Most metals' empty p shells aren't projected on, so their neighbours' counts and shares take in part of that weight."]}, "run_times": {"this_property": ["Our DFT code, r²SCAN single point with density of states, 2 runs (14 atoms, 6×6×6 k-mesh, 13×13×13 k-mesh for the density of states): 29 to 38 s each on 16 vCPUs (AMD EPYC).", "Of these, the runs added for the analysis of the shells (methods run: r²SCAN) used 7.7 vCPU-minutes.", "Of these, the runs added for the analysis of the band edges (methods run: r²SCAN) used 10 vCPU-minutes.", "A calculation may also rest on runs that weren't added for it."]}}